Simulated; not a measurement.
{"formula": "KLaS2", "space_group": "R-3m", "property": "point defect", "of": {"defect": "K on La's site"}, "method": {"name": "r²SCAN+rVV10 supercell at one k-point, searched from several starting structures in PBEsol, corrected for its size, and set against HSE06's band edges", "program": "VASP 6.6.1, with our DFT code for the band edges and the permittivity, and pydefect 0.10.1 for the correction", "known_error": "This sort of defect wasn't checked systematically, but donors' levels deeper than 0.1 eV were 0.4 eV from measured ones on average, and anion vacancies' 0.6 eV, and localised holes were up to 0.8 eV too deep; formation energies were 0.5 eV off for Schottky and Frenkel pairs, nearly all in halides, and a like calculation of neutral oxygen vacancies was 0.8 eV off."}, "notes": ["Charges from +2 to −2 were calculated, in a supercell of 48 atoms whose images lie 11.5 Å apart. There, at one mean-value k-point, away from Γ, VASP relaxed 15 defect structures with PBEsol, and then, with r²SCAN+rVV10, the best at each charge that the defect held. A relaxation stops, often at its first step in the second functional, once it is predicted to gain under 4 meV more in the first or 8 meV in the second, and that gain is counted. One that runs out of steps may have up to 50 meV left. The size correction (after Kumagai and Oba) uses a static permittivity of 7.2 to 13.9 by axis.", "This K has no valence electron left to give once the defect's charge is −2, so at 0 the further holes are on the host's atoms. Only the nearest neighbours are listed, so longer bonds may be left out. HSE06 often makes so wide a gap too narrow, by a few tenths of an eV or, in the widest, by over 2 eV, so levels may lie further from one edge or both than is given, and one just inside the true gap may be missed. The edges' error also passes into the formation energies of charged states, and of those with a shallow or localised carrier.", "The remaining notes are on the crystal's structure and ground state.", "The gap in r²SCAN+rVV10 is typically 20 to 30% too narrow, by our tests."], "caution": "Some of these results are doubtful; see the notes after them.", "structure": {"cell": {"a": 4.273, "c": 21.747}, "sites": [["K", "3a", 0, 0, 0], ["La", "3b", 0, 0, 0.5], ["S", "6c", 0, 0, 0.2374]], "relaxed_in": "r²SCAN+rVV10", "starting_structure": "a measured one from the Crystallography Open Database"}, "values": {"host_band_gap_eV": 3.49, "stable_charges": [0, -1, -2], "transition_levels": [{"charges": "0/-1", "above_valence_band_eV": null, "below_conduction_band_eV": null}, {"charges": "-1/-2", "above_valence_band_eV": 1.14, "below_conduction_band_eV": 2.35, "kind": "hole localised at the defect"}], "formation_energy_with_fermi_level_at_valence_band_top_eV": {"0": 2.59, "-1": 2.89, "-2": 4.03}, "formation_energy_with_fermi_level_in_mid_gap_eV": 0.54, "growth_for_these_energies": {"favours_the_defect": "most", "chemical_potentials_from_elements_at_0_K_eV": {"K": -1.58, "La": -5.93}, "in_equilibrium_with": ["solid K₂S₂ from the Materials Project"]}, "opposite_growth": {"chemical_potentials_from_elements_at_0_K_eV": {"K": 0.0, "La": -1.04}, "in_equilibrium_with": ["solid LaS from the Materials Project"], "adds_to_formation_energy_eV": 3.3}, "unpaired_electrons": {"0": 0, "-1": 1, "-2": 0}, "capture_of_a_carrier": {"charge_before": -1, "captures": "electron", "zero_phonon_line_eV": 2.35, "relaxation_energy_eV": 0.62, "mean_phonon_energy_meV": 23, "huang_rhys_factor": 27.0, "classical_barrier_to_nonradiative_capture_eV": 1.22, "emission_peak_if_radiative_eV": 1.73, "emission_width_at_300_K_eV": 0.43}}, "ground_state": {"method": "r²SCAN+rVV10", "program": "our DFT code", "energy_above_hull_meV_per_atom": 0, "magnetic_order": "none"}, "notes_on_the_results": {"notes": ["Aligned by the mean electrostatic potential, HSE06's valence-band top lies 0.34 eV below r²SCAN+rVV10's, and its conduction-band bottom 0.20 eV above r²SCAN+rVV10's, whose gap is 2.95 eV with the supercell's settings. Unless it is said below, a deep level stays put while those edges move, so its depth changes by that edge's shift.", "The level (0/−1) isn't settled, since if the localised hole comes out too deep, it comes out too near the valence band. The crossing (0/−2) doesn't depend on that, and lies 0.72 eV above the valence-band top. At the level (−1/−2) the hole is localised on a single S (one with 4 K and 2 La neighbours). Its energy is taken from the orbital that it empties, in the distorted cell with that orbital filled, since r²SCAN would spread it out, and moves with the valence-band top from r²SCAN to HSE06.", "At a charge of −2, it has 6 S at 3.13 Å, where La had 6 S at 2.91 Å. At a charge of 0, it has 6 S at 2.88 to 3.16 Å, where La had 6 S at 2.91 Å, and lies 0.5 Å off the site, and 2 S atoms have moved 0.9 Å off their sites, and two S have formed a bond of 2.16 Å. At a charge of −1 the defect has the localised hole. 69% of its orbital is on one S. The S's 2 bonds to La, of 2.84 Å, lengthen by 0.20 Å, and its 4 bonds to K, of 3.08 to 3.22 Å, lengthen by 0.05 Å.", "At a charge of −1 the defect can capture an electron from the conduction-band bottom, which frees 2.35 eV. The atoms then move, by 3.3 amu^½ Å in mass-weighted distance, and give 0.62 eV to phonons, so the emission peaks at 1.73 eV. Of that relaxation, 0.24 eV is the correction for the cell's size, mostly for the ions' polarisation beyond it. The motion and its forces are only those within the cell. By the forces that set off that motion, the phonons' mean energy is 23 meV, and so the Huang–Rhys factor is 27. That makes the band 0.28 eV wide at half its height in the cold, and 0.43 eV at 300 K. The two states' parabolas cross 1.2 eV up, which is the classical barrier to capture without light. Any error in HSE06's gap passes into these energies. Stiff modes rule the phonons' mean energy, so the Huang–Rhys factor is a lower bound. In our tests in GaN, this method's emission peaks were 0.15 to 0.9 eV too low.", "Much of the conduction-band bottom lies on La, whose 4f levels r²SCAN+rVV10 misplaces, so the defect's levels are less sure than usual.", "These further numbers aren't settled. A state at a charge of +1 isn't counted, since this method can't put a further, loosely held hole on the same footing as the trapped first one. If it is counted, then by r²SCAN+rVV10's own states, at +2, +1, 0, −1 and −2, without the trapped one, (+1/0) lies 0.00 eV above the valence-band top. A carrier in a wide orbital is counted from its band edge there, and moves with it from r²SCAN to HSE06. The energy of so spread a hole depends on the cell. At its one k-point, the perfect crystal's highest filled level lies 0.06 eV below the valence-band top.", "By this method a hole also traps itself in the perfect crystal, by 0.17 eV, so no more than the rest of its depth binds it to the defect.", "These numbers aren't settled, and are only for information. Counted from the valence-band top, the runs put the level (0/−1) at 0.30 eV.", "With the Fermi level less than 1.47 eV below the conduction-band bottom its energy is below zero, so it would form until it had pushed the Fermi level back."]}, "run_times": {"this_property": ["Our DFT code, r²SCAN single point, 2 runs (4 atoms): 4 s (108 k-points) and 5 s (392 k-points) on 4 vCPUs (AMD EPYC).", "Our DFT code, r²SCAN single point with band energies, 2 runs (4 atoms, 108 k-points): 5 s (bands at 68 k-points) and 6 s (bands at 8 k-points) on 4 vCPUs (AMD EPYC).", "Our DFT code, HSE06 single point with band energies (4 atoms, 108 k-points, bands at 1 k-point): 20 s on 16 vCPUs (Intel Xeon).", "Our DFT code, r²SCAN single point with band energies (4 atoms, 196 k-points, bands at 4 k-points): 5 s on 4 vCPUs (Intel Xeon).", "Our DFT code, r²SCAN DFPT Γ-point phonons, permittivity and Born charges with their ground state (4 atoms, 108 k-points, further k-points of its own for the field's response): 33 s on 4 vCPUs (Intel Xeon).", "pydefect, finite-size charge corrections, 19 runs: 2 to 4 s each on 4 vCPUs (AMD EPYC), summing to 51 s.", "Its runs, timed or not, include those on the perfect crystal, and any on an element, but not those behind its hull of competing phases."]}}